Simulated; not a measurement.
{"formula": "CsLiSO4", "space_group": "Pnma", "property": "point defect", "of": {"defect": "Mg on Li's site"}, "method": {"name": "r²SCAN supercell at one k-point, searched from several starting structures in PBEsol, corrected for its size, and set against HSE06's band edges", "program": "VASP 6.6.1, with our DFT code for the band edges and the permittivity, and pydefect 0.10.1 for the correction"}, "notes": ["The remaining notes are on the crystal's structure and ground state.", "The gap in r²SCAN is typically 20 to 30% too narrow, by our tests."], "caution": "Some of these results are doubtful; see the notes after them.", "values": {"host_band_gap_eV": 7.13, "stable_charges": [1, 0, -1], "transition_levels": [{"charges": "+1/0", "above_valence_band_eV": 6.23, "below_conduction_band_eV": 0.89}, {"charges": "0/-1", "above_valence_band_eV": 7.08, "below_conduction_band_eV": 0.05}], "formation_energy_with_fermi_level_at_valence_band_top_eV": {"+1": -2.78, "0": 3.45, "-1": 10.53}, "formation_energy_with_fermi_level_in_mid_gap_eV": 0.78, "growth_for_these_energies": {"favours_the_defect": "most", "chemical_potentials_from_elements_at_0_K_eV": {"Mg": -3.64, "Li": -2.62}, "in_equilibrium_with": ["solid Cs₂SO₄ from the Materials Project", "solid Cs₂S₅ from the Materials Project", "solid MgO from the Materials Project", "solid Cs₂Mg₂(SO₄)₃ (structure by analogy)"]}, "unpaired_electrons": {"+1": 0, "0": 1, "-1": 0}, "capture_of_a_carrier": {"charge_before": 0, "captures": "hole", "zero_phonon_line_eV": 6.23, "relaxation_energy_eV": 1.79, "mean_phonon_energy_meV": 47, "huang_rhys_factor": 38.3, "classical_barrier_to_nonradiative_capture_eV": 2.75, "emission_peak_if_radiative_eV": 4.44, "emission_width_at_300_K_eV": 0.8}}, "structure": {"cell": {"a": 8.659, "b": 5.456, "c": 9.567}, "sites": [["Cs", "4c", 0.0034, 0.25, 0.2184], ["Li", "4c", 0.3204, 0.25, 0.9171], ["S", "4c", 0.2091, 0.25, 0.5798], ["O", "4c", 0.0391, 0.25, 0.5783], ["O", "4c", 0.2653, 0.25, 0.7255], ["O", "8d", 0.2316, 0.5291, 0.0071]], "relaxed_in": "r²SCAN", "starting_structure": "a measured one from the Crystallography Open Database"}, "ground_state": {"method": "r²SCAN", "program": "our DFT code", "energy_above_hull_meV_per_atom": 0, "magnetic_order": "none"}, "notes_on_the_results": {"notes": ["The perfect crystal gains by a distortion that a defect or a carrier set off in another calculation, so it is probably unstable at 0 K, and these numbers are for the undistorted form.", "Charges from +1 to −1 were calculated, in a supercell of 56 atoms whose images lie 10.2 Å apart. There, at one mean-value k-point, away from Γ, VASP relaxed twelve defect structures with PBEsol, and then, with r²SCAN, the best at each charge that the defect held. A relaxation stops, often at its first step in the second functional, once it is predicted to gain under 4 meV more in the first or 8 meV in the second, and that gain is counted. One that runs out of steps may have up to 50 meV left. The size correction (after Kumagai and Oba) uses a static permittivity taken as 6.2 to 8.7 by axis. In our DFT code's perturbation theory with r²SCAN a polar vibration is imaginary, at 39i cm⁻¹, so the crystal has no static permittivity of its own, and that vibration is taken as real and very soft.", "Aligned by the mean electrostatic potential, HSE06's valence-band top lies 0.84 eV below r²SCAN's, and its conduction-band bottom 0.18 eV above r²SCAN's, whose gap is 6.11 eV with the supercell's settings. Unless it is said below, a deep level stays put while those edges move, so its depth changes by that edge's shift.", "At a charge of +1, it has 4 O at 1.90 to 1.94 Å, where Li had 4 O at 1.90 Å. At a charge of 0, with one unpaired electron and 37% of the atoms' spin on one Mg, it has 4 O at 2.06 Å, where Li had 4 O at 1.90 Å, and lies 0.4 Å off the site, and 2 O atoms have moved 0.8 Å off their sites. At a charge of −1, it has 3 O at 2.09 to 2.21 Å, where Li had 4 O at 1.90 Å (of which 1 O is now 3.02 Å away), and lies 1.0 Å off the site, and 3 O atoms have moved 0.8 to 0.9 Å off their sites.", "At a charge of 0 the defect can capture a hole from the valence-band top, which frees 6.23 eV. The atoms then move, by 6.4 amu^½ Å in mass-weighted distance, and give 1.79 eV to phonons, so the emission peaks at 4.44 eV. Of that relaxation, 0.51 eV is the correction for the cell's size, mostly for the ions' polarisation beyond it. The motion and its forces are only those within the cell. By the forces that set off that motion, the phonons' mean energy is 47 meV, and so the Huang–Rhys factor is 38. That makes the band 0.68 eV wide at half its height in the cold, and 0.80 eV at 300 K. The two states' parabolas cross 2.8 eV up, which is the classical barrier to capture without light. Any error in HSE06's gap passes into these energies. Stiff modes rule the phonons' mean energy, so the Huang–Rhys factor is a lower bound. The hole is taken from its band's edge, though by this method it first traps itself in this crystal, by 1.08 eV, which would lower the zero-phonon line by as much. In our tests in GaN, this method's emission peaks were 0.15 to 0.9 eV too low.", "At a charge of −1 at least one starting structure didn't settle, or rearranged the whole cell, and is left out.", "O₂ is taken as no richer than at 1000 K and 1 bar, and all else is at 0 K. With the Fermi level less than 2.78 eV above the valence-band top its energy is below zero, so it would form until it had pushed the Fermi level back.", "The level (0/−1) lies inside r²SCAN's own conduction band, and would leave the gap if it moved with that edge to HSE06's. The level (0/−1) lies so near the conduction-band bottom that the charge −1 may not be stable. By this method, the last electron at a charge of −1 is bound hardly more deeply, if at all, than one that traps itself in the perfect crystal, which gains 0.96 eV with its self-interaction avoided. So it may belong or pass to the host, and that charge may not be stable. Only the nearest neighbours are listed, so longer bonds may be left out. HSE06 often makes so wide a gap too narrow, by a few tenths of an eV or, in the widest, by over 2 eV, so levels may lie further from one edge or both than is given, and one just inside the true gap may be missed. The edges' error also passes into the formation energies of charged states, and of those with a shallow or localised carrier.", "Another form of this crystal is 1 meV per atom lower, so this one may be unstable to a distortion that this supercell can't hold."], "on_the_method": {"known_error": "Twenty donors' levels were 0.15 eV from measured ones on average, but the seven deeper than 0.1 eV were 0.4 off and the worst 1.4; formation energies were 0.5 eV off for Schottky and Frenkel pairs, nearly all in halides, and a like calculation of neutral oxygen vacancies was 0.8 eV off."}}, "run_times": {"this_property": ["Our DFT code, r²SCAN single point (28 atoms, 24 k-points): 15 s on 4 vCPUs (AMD EPYC).", "Our DFT code, HSE06 single point (28 atoms, 18 k-points): 75 s on 16 vCPUs (AMD EPYC).", "Our DFT code, r²SCAN single point with band energies (28 atoms, 54 k-points, bands at 4 k-points): 20 s on 4 vCPUs (AMD EPYC).", "Our DFT code, r²SCAN DFPT Γ-point phonons, permittivity and Born charges with their ground state (28 atoms, 24 k-points, further k-points of its own for the field's response): 76 s on 16 vCPUs (AMD EPYC).", "pydefect, finite-size charge corrections, 13 runs: 2 to 3 s each on 4 vCPUs, summing to 31 s.", "Its runs, timed or not, include those on the perfect crystal, and any on an element, but not those behind its hull of competing phases."]}}